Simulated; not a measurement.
{"material": "amorphous SiO₂/largely crystalline HfO₂ with an oxide layer of 75% B and 25% Sn", "family": "dipole layers between amorphous silica and largely crystalline hafnia", "design": {"dopant": "Sn", "codopant": "B", "share": 75}, "added_cations_1e14_per_cm2": {"B": 5.44, "Sn": 1.81}, "method": "Learned potentials made this structure. NEP89 quenched the two films, and PET-MAD relaxed them, and then, with every mass set to 25 u, melted the middle of the stack at 5000 K, held it at 3200 K for 4.5 ps, cooled it to 1400 K in 9 ps and then to 100 K, and relaxed it. r²SCAN at 500 eV (PAW, Γ point, dipole correction) then relaxed it for up to 12 steps, towards 0.12 eV/Å. Atoms tagged 0 stayed where the potentials put them, and those tagged 2 moved as one body. The undoped stacks' and crystalline oxides' values were calculated beforehand in the DFT code, with the same PAW files. A threshold shift is the vacuum step of a blank, which is the same stack with a layer of HfO₂, less this stack's.", "check_against_measurements": "This method missed its check: for six elements, differences between mean shifts were 0.32 V off, where 0.25 was allowed and predicting no change gives 0.44. That supports a large change's direction, and not its size. The other quantities are unchecked. No measured shift was compared for B. No measured shift was compared for Sn.", "limits": "There is no silicon channel, gate metal or fixed charge, and the layer was put at the interface by hand. The potentials have no explicit long-range electrostatics. PET-MAD's energies favour large dipoles more than r²SCAN's do, so it probably exaggerates differences between layers. The slab's free faces can set its gap. The melt's height is fixed by an assumed volume for each oxide, which the added thickness mostly repeats.", "note": "This is one small glass. Its step scatters from glass to glass by 0.6 to 1.2 V, depending on the layer, so only the mean of many is a prediction. A state's shares are as the DFT code divides it among the atoms, and another division would give other shares.", "zero_of_the_shifts": "The blank only adds HfO₂ to HfO₂, which should shift nothing, yet its vacuum step lies 0.26 ± 0.05 V from that of the stack with no layer, for an unknown cause. So the zero of these shifts is unsure by about that much, and those from the blank were mostly more negative than the measured ones. This layer's mean shift is negative from the blank and positive from the stack with no layer, so the calculation doesn't show which way it moves a threshold.", "threshold_shift_of_all_cells_V": {"mean": -0.013, "standard_error": 0.08, "cells": 111, "mean_from_the_stack_with_no_layer": 0.24}, "r2SCAN": {"vacuum_step_hafnia_less_silica_eV": -2.463, "slab_gap_eV": 3.192, "highest_filled_state_shares": {"Si": 0.03, "O": 0.96, "Hf": 0.0, "B": 0.0, "Sn": 0.0}, "lowest_empty_state_shares": {"Si": 0.02, "O": 0.54, "Hf": 0.09, "B": 0.03, "Sn": 0.33}, "threshold_shift_V": 0.923, "largest_force_left_eV_per_angstrom": 4.917, "dopants": {"B": {"effective_coordination_number": 3.03, "oxygen_bond_angstrom": 1.388, "share_of_its_oxygens_on_Si": 0.47, "share_of_its_oxygens_on_Hf": 0.35}, "Sn": {"effective_coordination_number": 4.39, "oxygen_bond_angstrom": 1.977, "share_of_its_oxygens_on_Si": 0.25, "share_of_its_oxygens_on_Hf": 0.38}}, "Si_O_Si_bridges": 42, "oxygens_on_one_Si": 13, "O_O_bonds": 0}, "structure_from_the_learned_potentials": {"cell_angstrom": [10.5, 10.5, 29.0], "elements": "Si O Si O O O O Si Si Si O Si Si O O O O O Si O O O Si Si O O Si O O Si Si O Si O O O O O Si O O Si O O O O O Si Si O O O O Si Si O O O O O O Si Si O O O O Si O Si O O O Hf Hf O Hf Hf O Hf Hf O O O O O O O O O Hf Hf Hf O O O O O O O Hf Hf Hf Hf O O O O Hf O O O Hf O O Hf O O O O O Hf O O O O O Hf O O O O Hf O Hf Hf Hf Hf O O O O O Hf O B O B O B B O O O O B O B O O O Sn Sn O O", "tags": "111110010000110110011101010101100001001110000101001011000001110010111011222111211211211111222111121211121212111112122212112122121112111112111221111111111111111111111", "positions_angstrom": [[6.593, 6.661, 9.827], [6.995, 5.702, 13.48], [1.607, 7.233, 11.446], [3.082, 2.274, 11.782], [7.079, 0.725, 9.414], [4.228, 0.771, 6.015], [3.615, 0.023, 8.369], [0.155, 5.217, 9.642], [8.544, 1.323, 6.131], [1.654, 8.799, 6.635], [7.317, 7.693, 6.112], [6.32, 3.353, 6.167], [6.754, 5.18, 14.954], [8.781, 2.159, 11.316], [10.498, 6.438, 8.556], [7.385, 5.786, 10.922], [7.175, 3.642, 15.388], [3.289, 8.769, 6.466], [4.272, 9.977, 6.984], [7.831, 10.175, 11.947], [10.189, 0.516, 12.735], [9.445, 1.871, 14.598], [1.027, 1.058, 5.846], [6.283, 2.148, 9.244], [3.034, 5.487, 8.032], [4.298, 3.27, 15.298], [7.544, 6.204, 6.754], [8.829, 4.47, 12.228], [8.376, 9.32, 7.995], [4.214, 1.222, 11.362], [8.378, 3.673, 10.869], [3.107, 3.1, 7.141], [0.102, 6.146, 6.976], [7.594, 2.522, 5.582], [7.888, 10.376, 5.715], [6.97, 3.353, 10.076], [9.104, 5.886, 6.448], [1.35, 9.315, 8.177], [3.016, 3.845, 12.099], [9.569, 0.023, 10.103], [9.352, 4.291, 9.725], [2.081, 4.222, 7.676], [1.308, 1.248, 7.452], [0.946, 4.78, 6.669], [2.177, 1.953, 5.068], [1.526, 4.018, 12.742], [8.712, 1.345, 7.775], [7.178, 8.683, 11.922], [7.343, 9.203, 6.715], [6.665, 4.953, 6.174], [4.875, 1.793, 9.981], [1.139, 9.95, 5.588], [5.307, 1.192, 12.572], [3.54, 5.792, 9.622], [8.544, 0.18, 8.899], [5.803, 9.532, 7.107], [6.145, 2.661, 7.645], [0.892, 7.412, 6.326], [7.179, 6.339, 8.333], [3.602, 0.503, 14.067], [1.244, 4.084, 9.089], [9.08, 0.619, 11.566], [2.012, 0.276, 8.563], [4.918, 3.121, 5.33], [2.75, 7.029, 10.297], [10.025, 1.533, 5.486], [1.689, 0.462, 10.113], [8.217, 5.996, 12.448], [3.344, 4.57, 10.674], [3.613, 2.255, 5.841], [5.074, 6.207, 9.587], [6.626, 8.202, 10.425], [2.078, 9.629, 22.083], [9.084, 7.957, 23.214], [0.344, 5.521, 21.605], [10.276, 1.747, 17.562], [9.096, 2.651, 21.116], [7.162, 5.386, 17.867], [9.093, 4.531, 22.111], [3.874, 6.736, 16.313], [5.471, 7.838, 19.432], [7.334, 6.712, 23.341], [5.115, 5.488, 15.15], [7.518, 1.057, 20.736], [5.582, 1.565, 22.788], [3.656, 8.898, 19.633], [5.578, 9.68, 18.291], [9.588, 6.225, 13.782], [9.092, 7.037, 17.926], [7.271, 8.827, 19.835], [3.825, 0.23, 22.62], [7.326, 0.229, 22.632], [5.581, 7.966, 23.207], [5.372, 6.818, 17.686], [3.834, 3.58, 20.596], [8.939, 4.358, 17.834], [7.46, 6.135, 16.037], [3.836, 9.152, 23.924], [9.98, 8.596, 14.419], [9.084, 1.561, 22.804], [0.56, 0.37, 18.694], [9.112, 2.765, 16.349], [3.861, 0.356, 18.831], [3.844, 5.524, 21.604], [2.154, 1.599, 19.218], [2.083, 1.565, 22.786], [7.139, 6.208, 19.7], [2.073, 7.058, 21.407], [0.006, 5.7, 17.411], [3.921, 1.023, 20.84], [5.85, 3.981, 17.712], [9.105, 10.051, 18.629], [2.101, 2.612, 20.986], [5.594, 4.538, 22.1], [2.824, 5.267, 15.158], [0.323, 0.227, 22.631], [5.574, 7.057, 21.401], [3.834, 6.71, 23.344], [4.065, 4.396, 13.202], [0.33, 9.147, 23.932], [5.558, 1.655, 19.079], [7.176, 0.281, 18.787], [7.323, 9.15, 23.932], [2.194, 6.666, 17.519], [2.093, 4.535, 22.102], [0.334, 6.706, 23.35], [7.372, 3.579, 20.561], [7.349, 5.522, 21.603], [0.326, 3.561, 20.604], [4.362, 8.58, 15.743], [5.848, 0.791, 14.86], [5.583, 9.63, 22.072], [5.63, 2.416, 16.461], [0.509, 6.067, 19.56], [1.021, 5.251, 14.151], [9.15, 8.146, 19.53], [5.57, 2.612, 20.936], [2.08, 7.961, 23.212], [4.103, 1.052, 16.916], [3.836, 6.304, 19.771], [0.124, 1.026, 20.742], [9.087, 7.054, 21.406], [9.078, 9.625, 22.086], [2.16, 7.494, 19.383], [0.557, 0.184, 14.873], [2.22, 9.976, 10.974], [1.481, 8.883, 11.35], [9.974, 7.246, 14.632], [0.1, 4.238, 15.872], [4.907, 0.856, 13.842], [4.042, 4.469, 14.62], [0.442, 6.141, 10.951], [1.756, 6.789, 12.985], [2.166, 10.042, 17.654], [3.518, 10.225, 11.324], [0.607, 9.304, 14.811], [0.6, 8.841, 19.57], [10.189, 0.913, 14.047], [8.375, 7.629, 12.252], [6.074, 8.7, 13.105], [7.499, 1.531, 17.161], [3.058, 10.187, 15.773], [6.49, 9.19, 15.056], [1.775, 8.762, 15.19], [0.2, 6.769, 15.697]]}, "structure_after_r2SCAN": {"cell_angstrom": [10.5, 10.5, 29.0], "elements": "Si O Si O O O O Si Si Si O Si Si O O O O O Si O O O Si Si O O Si O O Si Si O Si O O O O O Si O O Si O O O O O Si Si O O O O Si Si O O O O O O Si Si O O O O Si O Si O O O Hf Hf O Hf Hf O Hf Hf O O O O O O O O O Hf Hf Hf O O O O O O O Hf Hf Hf Hf O O O O Hf O O O Hf O O Hf O O O O O Hf O O O O O Hf O O O O Hf O Hf Hf Hf Hf O O O O O Hf O B O B O B B O O O O B O B O O O Sn Sn O O", "tags": "111110010000110110011101010101100001001110000101001011000001110010111011222111211211211111222111121211121212111112122212112122121112111112111221111111111111111111111", "positions_angstrom": [[6.573, 6.699, 9.762], [6.884, 6.016, 13.234], [1.561, 7.232, 11.422], [3.173, 2.221, 11.861], [7.092, 0.74, 9.434], [4.228, 0.771, 6.015], [3.615, 0.023, 8.369], [0.14, 5.216, 9.63], [8.544, 1.323, 6.131], [1.654, 8.799, 6.635], [7.317, 7.693, 6.112], [6.32, 3.353, 6.167], [6.545, 5.85, 14.706], [8.75, 2.189, 11.354], [10.498, 6.438, 8.556], [7.428, 5.849, 10.815], [7.252, 4.709, 15.573], [3.289, 8.769, 6.466], [4.272, 9.977, 6.984], [7.784, 10.206, 11.964], [10.131, 0.572, 12.762], [9.48, 1.995, 14.63], [1.027, 1.058, 5.846], [6.284, 2.152, 9.225], [3.034, 5.487, 8.032], [4.454, 3.502, 15.285], [7.544, 6.204, 6.754], [8.739, 4.508, 12.23], [8.376, 9.32, 7.995], [4.257, 1.162, 11.332], [8.349, 3.68, 10.853], [3.107, 3.1, 7.141], [0.102, 6.146, 6.976], [7.594, 2.522, 5.582], [7.888, 10.376, 5.715], [6.943, 3.367, 10.08], [9.104, 5.886, 6.448], [1.35, 9.315, 8.177], [3.035, 3.808, 12.028], [9.55, 0.036, 10.13], [9.352, 4.275, 9.735], [2.081, 4.222, 7.676], [1.308, 1.248, 7.452], [0.946, 4.78, 6.669], [2.177, 1.953, 5.068], [1.528, 4.0, 12.645], [8.712, 1.345, 7.775], [7.246, 8.693, 11.75], [7.343, 9.203, 6.715], [6.665, 4.953, 6.174], [4.881, 1.778, 9.974], [1.139, 9.95, 5.588], [5.416, 0.97, 12.504], [3.535, 5.766, 9.602], [8.544, 0.18, 8.899], [5.803, 9.532, 7.107], [6.145, 2.661, 7.645], [0.892, 7.412, 6.326], [7.179, 6.339, 8.333], [3.689, 0.535, 14.02], [1.245, 4.103, 9.1], [9.038, 0.649, 11.563], [2.012, 0.276, 8.563], [4.918, 3.121, 5.33], [2.701, 6.958, 10.309], [10.025, 1.533, 5.486], [1.693, 0.466, 10.12], [8.24, 6.094, 12.289], [3.389, 4.493, 10.607], [3.613, 2.255, 5.841], [5.047, 6.255, 9.616], [6.643, 8.264, 10.292], [1.915, 9.788, 21.872], [8.921, 8.117, 23.002], [0.182, 5.68, 21.393], [10.058, 1.977, 17.558], [8.94, 2.829, 20.903], [7.04, 5.696, 17.571], [8.93, 4.69, 21.899], [3.532, 6.815, 16.191], [5.303, 7.978, 19.238], [7.172, 6.872, 23.13], [4.906, 5.853, 14.901], [7.335, 1.205, 20.502], [5.419, 1.724, 22.576], [3.516, 9.078, 19.451], [5.468, 9.816, 18.031], [9.499, 6.279, 13.706], [8.873, 7.201, 17.607], [7.117, 8.999, 19.638], [3.662, 0.389, 22.409], [7.163, 0.388, 22.42], [5.418, 8.125, 22.995], [5.123, 6.94, 17.477], [3.671, 3.751, 20.369], [8.795, 4.611, 17.756], [6.938, 7.277, 15.573], [3.673, 9.311, 23.712], [9.992, 8.684, 14.237], [8.922, 1.72, 22.592], [0.377, 0.509, 18.553], [9.046, 3.014, 16.302], [3.683, 0.516, 18.676], [3.682, 5.683, 21.392], [1.993, 1.731, 19.02], [1.92, 1.724, 22.574], [7.028, 6.387, 19.449], [1.91, 7.218, 21.195], [-0.114, 5.877, 17.304], [3.776, 1.212, 20.634], [5.751, 4.284, 17.804], [8.923, 10.16, 18.318], [1.954, 2.786, 20.791], [5.432, 4.697, 21.889], [2.711, 5.236, 15.092], [0.16, 0.386, 22.419], [5.412, 7.217, 21.189], [3.671, 6.87, 23.132], [4.04, 4.425, 13.138], [0.167, 9.306, 23.72], [5.375, 1.833, 18.851], [7.052, 0.409, 18.591], [7.161, 9.31, 23.72], [1.957, 6.774, 17.423], [1.931, 4.694, 21.89], [0.172, 6.866, 23.139], [7.212, 3.735, 20.393], [7.186, 5.681, 21.392], [0.176, 3.732, 20.391], [4.231, 8.613, 15.573], [6.01, 0.163, 14.715], [5.42, 9.79, 21.86], [5.462, 2.707, 16.689], [0.255, 6.314, 19.378], [0.936, 5.224, 14.008], [8.957, 8.248, 19.296], [5.413, 2.806, 20.779], [1.917, 8.12, 23.0], [3.948, 1.244, 16.761], [3.657, 6.501, 19.571], [-0.052, 1.177, 20.524], [8.924, 7.214, 21.194], [8.915, 9.784, 21.874], [1.981, 7.718, 19.244], [0.59, 0.25, 14.838], [2.219, 9.964, 10.948], [1.471, 8.878, 11.347], [9.954, 7.333, 14.483], [0.056, 4.37, 15.846], [5.036, 0.578, 13.741], [3.996, 4.569, 14.523], [0.372, 6.142, 10.971], [1.706, 6.799, 12.98], [2.031, 10.156, 17.497], [3.526, 10.18, 11.303], [0.608, 9.354, 14.692], [0.385, 9.022, 19.406], [10.173, 1.014, 14.043], [8.514, 7.718, 12.044], [6.046, 8.434, 12.864], [7.3, 1.882, 16.955], [2.934, 10.34, 15.662], [6.08, 8.677, 14.734], [1.778, 8.803, 15.077], [0.155, 6.882, 15.558]]}, "run_times": ["melt and quench of 2 cells with the learned potential PET-MAD, 64 runs (165 atoms): 3,891 to 7,274 s each on 4 vCPUs (AMD EPYC).", "r²SCAN relaxation, 127 runs (165 atoms): 132 to 909 s each on 16 vCPUs (AMD EPYC, Intel Xeon).", "HSE06 single point, 4 runs (165 atoms): 714 to 772 s each on 16 vCPUs (Intel Xeon)."]}